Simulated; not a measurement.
{"formula": "Pt5Be4Zn", "space_group": "P4/mmm", "property": "electric field gradients and quadrupole couplings", "method": {"name": "r²SCAN", "program": "dft", "known_error": "These runs use's own PAW data, which differ from the ground state's."}, "notes": ["The gradients are for atoms at rest. Vzz is the tensor's principal value of largest size. A coupling is the size of eQVzz/h, for the isotope's tabulated quadrupole moment Q (Stone, IAEA, INDC(NDS)-0833, 2021). A site's number counts its element's sites in the structure's order.", "Spin–orbit coupling is left out, which can move the gradients at and beside Pt. In our tests it moved some heavy elements' by next to nothing, and Bi's in Bi₂Se₃ by over half."], "caution": "Some of these results are doubtful; see the notes after them.", "values": {"sites": {"Pt1": {"Vzz_1e21_V_per_m2": 3.84, "asymmetry": 0.0, "Vzz_axis": "along c"}, "Pt2": {"Vzz_1e21_V_per_m2": 5.77, "asymmetry": 0.0, "Vzz_axis": "along c"}, "Pt3": {"Vzz_1e21_V_per_m2": 12.4, "asymmetry": 0.0, "Vzz_axis": "along c"}, "Be1": {"Vzz_1e21_V_per_m2": -0.02}, "Be2": {"Vzz_1e21_V_per_m2": -0.04, "asymmetry": 0.0, "isotope": "9Be", "quadrupole_coupling_size_MHz": 0.053, "highest_NQR_line_MHz": 0.026}, "Zn": {"Vzz_1e21_V_per_m2": -3.01, "asymmetry": 0.0, "isotope": "67Zn", "quadrupole_coupling_size_MHz": 8.89, "highest_NQR_line_MHz": 2.67}}}, "structure": {"cell": {"a": 2.79, "c": 15.309}, "sites": [["Pt", "1a", 0, 0, 0], ["Pt", "2g", 0, 0, 0.1878], ["Pt", "2g", 0, 0, 0.3776], ["Be", "2h", 0.5, 0.5, 0.0957], ["Be", "2h", 0.5, 0.5, 0.2881], ["Zn", "1d", 0.5, 0.5, 0.5]], "relaxed_in": "r²SCAN", "starting_structure": "a guess, made by putting other elements into another crystal's structure, and relaxing or resizing it with learned potentials"}, "ground_state": {"method": "r²SCAN", "program": "dft", "energy_above_hull_meV_per_atom": 0, "magnetic_order": "none"}, "notes_on_the_results": {"notes": ["At Pt1, a coarser mesh of k-points changes the gradient by 8%.", "By Löwdin's projections in the DFT code, Pt1's d orbitals hold 8.88 electrons, and dxy + dx²−y² − (dxz + dyz)/2 − dz² is −0.02, with z along the axis of Vzz; Pt2's d orbitals hold 8.89 electrons, and dxy + dx²−y² − (dxz + dyz)/2 − dz² is −0.03, with z along the axis of Vzz; Pt3's d orbitals hold 9.07 electrons, and dxy + dx²−y² − (dxz + dyz)/2 − dz² is −0.09, with z along the axis of Vzz. These counts move charge from anions to cations, so they compare only between sites with like neighbours, and to about 0.03 electron. A positive imbalance makes Vzz more positive, but uneven p orbitals, which aren't counted, often outweigh it.", "The gradient at Pt1, Pt2 and Pt3 is what is left of large parts that cancel.", "At Be1, Be2 and Zn, a coarser mesh of k-points may change the gradient by up to a quarter, or by 0.04 × 10²¹ V/m² where it is small.", "We haven't compared a gradient at Pt1, Pt2 and Pt3 with measurement, so the known error doesn't cover it.", "At Be1 the asymmetry comes out as 0.00, and 9Be's coupling and highest NQR line as 0.028 and 0.014 MHz. Only Vzz is given as a value, and it shows only that the gradient is near zero, since in a metal so small a one may be mostly the k-mesh's noise."]}, "run_times": {"this_property": ["r²SCAN single point with electric field gradients (10 atoms, 3,528 k-points): 55 s on 4 vCPUs (Intel Xeon).", "r²SCAN single point with electric field gradients on a coarser k-mesh as a check (10 atoms, 1,536 k-points): 43 s on 4 vCPUs (Intel Xeon).", "r²SCAN single point (10 atoms, 784 k-points): 20 s on 4 vCPUs (Intel Xeon).", "Together these used 7.9 vCPU-minutes."]}}